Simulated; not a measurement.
{"series": "Competing phases: rutile TiO₂ with n times 1 Sr for Ti and 1 O vacancy, in the lowest arrangement found, stress-free", "what_changes": "the share", "about": "These values are gathered from the members' own records, and the series may have further members that aren't given here. A pair of members is compared in the methods that have both. The methods disagree on it if two put it in opposite orders, each by more than any stated margin, and it's otherwise too close to tell if one is within that margin. Signs are counted likewise. A percentage is null where the mean size is within the margin. Agreement between methods doesn't show that they're right.", "quantities": [{"quantity": "the anatase phase's energy over the rutile one's, in meV per formula unit", "methods_and_checks": [{"for": ["n = 0"], "about": "DFT in VASP at 0 K, in small ordered cells, from structures that the learned potential PET-MAD proposed. Each functional has its own relaxations, but for HSE06, which is on the r²SCAN+rVV10 structures. Of the checks against measurements that bear on such cells, r²SCAN+rVV10 passed none and missed 1, as the members' records say. Every method here puts undoped anatase, brookite and α-PbO₂-type TiO₂ below rutile, though all three are measured to lie above it."}, {"for": ["n = 1 in 16 formula units, Ti₁₅SrO₃₁", "n = 1 in 12 formula units, Ti₁₁SrO₂₃", "n = 1 in 8 formula units, Ti₇SrO₁₅", "n = 2 in 8 formula units, Ti₆Sr₂O₁₄"], "about": "DFT in VASP at 0 K, in small ordered cells, from structures that the learned potential PET-MAD proposed. Each functional has its own relaxations, but for HSE06, which is on the r²SCAN+rVV10 structures. Of the checks against measurements that bear on such cells, r²SCAN+rVV10 passed none and missed 1, as the members' records say. A doped cell is one arrangement in one shape of cell, either of which can decide the sign of a change. Every method here puts undoped anatase, brookite and α-PbO₂-type TiO₂ below rutile, though all three are measured to lie above it."}], "members": [{"member": "n = 0", "r²SCAN+rVV10": -4.3, "PBEsol": -62.8, "LDA": -34.6, "HSE06": -91.3}, {"member": "n = 1 in 16 formula units, Ti₁₅SrO₃₁", "note": "The rutile cell is partly rebuilt, since its framework has 2 bonds that the ideal phase lacks. ", "r²SCAN+rVV10": -15.2, "PBEsol": -77.2, "LDA": -41.7, "HSE06": -118.0}, {"member": "n = 1 in 12 formula units, Ti₁₁SrO₂₃", "note": "The rutile cell is partly rebuilt, since its framework has 9 bonds that the ideal phase lacks. The rutile cell is at the edge of what counts as that phase, since in r²SCAN+rVV10, PBEsol and the LDA its bonds or its shape have changed by more than the search itself allowed. The anatase cell is partly rebuilt, since its framework has 4 bonds that the ideal phase lacks.", "r²SCAN+rVV10": -5.8, "PBEsol": -52.6, "LDA": -31.6, "HSE06": -81.8}, {"member": "n = 1 in 8 formula units, Ti₇SrO₁₅", "note": "From some starts the learned potential relaxed the rutile cell into another structure, which it put about 14 meV per formula unit lower, so that cell is probably only metastable. From some starts the learned potential relaxed the anatase cell into another structure, which it put about 16 meV per formula unit lower, so that cell is probably only metastable. The anatase cell may be better seen as another phase, since in r²SCAN+rVV10 1 of its Ti's octahedra has twisted into a trigonal prism. The anatase cell is partly rebuilt, since its framework has 3 bonds that the ideal phase lacks.", "r²SCAN+rVV10": -90.8, "PBEsol": -87.4, "LDA": -92.7, "HSE06": -92.7}, {"member": "n = 2 in 8 formula units, Ti₆Sr₂O₁₄", "note": "As the cell repeats, its added Sr atoms form endless sheets of sites under 4.7 Å apart. From some starts the learned potential relaxed the rutile cell into another structure, which it put about 178 meV per formula unit lower, so that cell is probably only metastable. The rutile cell is partly rebuilt, since its framework has 6 bonds that the ideal phase lacks. The rutile cell is at the edge of what counts as that phase, since in r²SCAN+rVV10 and the LDA its bonds or its shape have changed by more than the search itself allowed. The functionals end in different forms of the rutile cell, whose framework's bonds number 45 in r²SCAN+rVV10, 43 in PBEsol and 46 in the LDA. From some starts the learned potential relaxed the anatase cell into another structure, which it put about 179 meV per formula unit lower, so that cell is probably only metastable. The anatase cell is partly rebuilt, since its framework has 2 bonds that the ideal phase lacks.", "r²SCAN+rVV10": -66.5, "PBEsol": -100.9, "LDA": -67.3, "HSE06": -137.8}], "agreement": {"margin": 1.5, "all methods": {"on_each_member's_sign": {"agree": 5, "disagree": 0}, "on_each_pair's_order": {"agree": 6, "disagree": 2, "too_close_to_tell": 2}}, "PBEsol against r²SCAN+rVV10": {"on_each_member's_sign": {"agree": 5, "disagree": 0}, "on_each_pair's_order": {"agree": 8, "disagree": 1, "too_close_to_tell": 1}, "mean_difference": -39.7, "mean_absolute_difference_as_percent_of_the_mean_size": 112.3, "mean_absolute_difference_in_changes_between_members_as_percent_of_their_mean_size": 66.3}, "LDA against r²SCAN+rVV10": {"on_each_member's_sign": {"agree": 5, "disagree": 0}, "on_each_pair's_order": {"agree": 9, "disagree": 0, "too_close_to_tell": 1}, "mean_difference": -17.1, "mean_absolute_difference_as_percent_of_the_mean_size": 46.7, "mean_absolute_difference_in_changes_between_members_as_percent_of_their_mean_size": 35.8}, "HSE06 against r²SCAN+rVV10": {"on_each_member's_sign": {"agree": 5, "disagree": 0}, "on_each_pair's_order": {"agree": 6, "disagree": 2, "too_close_to_tell": 2}, "mean_difference": -67.8, "mean_absolute_difference_as_percent_of_the_mean_size": 185.7, "mean_absolute_difference_in_changes_between_members_as_percent_of_their_mean_size": 93.1}}}, {"quantity": "the brookite phase's energy over the rutile one's, in meV per formula unit", "methods_and_checks": [{"for": ["n = 0"], "about": "DFT in VASP at 0 K, in small ordered cells, from structures that the learned potential PET-MAD proposed. Each functional has its own relaxations, but for HSE06, which is on the r²SCAN+rVV10 structures. Of the checks against measurements that bear on such cells, r²SCAN+rVV10 passed none and missed 1, as the members' records say. Every method here puts undoped anatase, brookite and α-PbO₂-type TiO₂ below rutile, though all three are measured to lie above it."}, {"for": ["n = 1 in 16 formula units, Ti₁₅SrO₃₁", "n = 1 in 8 formula units, Ti₇SrO₁₅", "n = 2 in 8 formula units, Ti₆Sr₂O₁₄"], "about": "DFT in VASP at 0 K, in small ordered cells, from structures that the learned potential PET-MAD proposed. Each functional has its own relaxations, but for HSE06, which is on the r²SCAN+rVV10 structures. Of the checks against measurements that bear on such cells, r²SCAN+rVV10 passed none and missed 1, as the members' records say. A doped cell is one arrangement in one shape of cell, either of which can decide the sign of a change. Every method here puts undoped anatase, brookite and α-PbO₂-type TiO₂ below rutile, though all three are measured to lie above it."}], "members": [{"member": "n = 0", "r²SCAN+rVV10": -15.7, "PBEsol": -41.3, "LDA": -31.4, "HSE06": -40.8}, {"member": "n = 1 in 16 formula units, Ti₁₅SrO₃₁", "note": "The rutile cell is partly rebuilt, since its framework has 2 bonds that the ideal phase lacks. The brookite cell is partly rebuilt, since its framework has 4 bonds that the ideal phase lacks.", "r²SCAN+rVV10": -49.3, "PBEsol": -66.5, "LDA": -60.2, "HSE06": -70.9}, {"member": "n = 1 in 8 formula units, Ti₇SrO₁₅", "note": "From some starts the learned potential relaxed the rutile cell into another structure, which it put about 14 meV per formula unit lower, so that cell is probably only metastable. The brookite cell ends in another form in PBEsol than in r²SCAN+rVV10 and the LDA, so their values are for different structures, in which some distances differ by about 1.0 Å or more, even at one volume. From some starts the learned potential relaxed the brookite cell into another structure, which it put about 68 meV per formula unit lower, so that cell is probably only metastable. The brookite cell is partly rebuilt, since in r²SCAN+rVV10 and the LDA its framework has 7 bonds that the ideal phase lacks. The brookite cell is partly rebuilt, since in PBEsol its framework has 2 bonds that the ideal phase lacks. The brookite cell is at the edge of what counts as that phase, since in r²SCAN+rVV10 and the LDA its bonds or its shape have changed by more than the search itself allowed. The functionals end in different forms of the brookite cell, whose framework's bonds number 52 in r²SCAN+rVV10, 47 in PBEsol and 52 in the LDA. HSE06's energy for the brookite cell isn't for the form that r²SCAN+rVV10 kept, but for another of that functional's relaxed forms, which HSE06 puts 53 meV per formula unit lower. ", "r²SCAN+rVV10": -91.3, "PBEsol": -45.1, "LDA": -107.1, "HSE06": -36.2}, {"member": "n = 2 in 8 formula units, Ti₆Sr₂O₁₄", "note": "As the cell repeats, its added Sr atoms form endless sheets of sites under 4.7 Å apart. From some starts the learned potential relaxed the rutile cell into another structure, which it put about 178 meV per formula unit lower, so that cell is probably only metastable. The rutile cell is partly rebuilt, since its framework has 6 bonds that the ideal phase lacks. The rutile cell is at the edge of what counts as that phase, since in r²SCAN+rVV10 and the LDA its bonds or its shape have changed by more than the search itself allowed. The functionals end in different forms of the rutile cell, whose framework's bonds number 45 in r²SCAN+rVV10, 43 in PBEsol and 46 in the LDA. From some starts the learned potential relaxed the brookite cell into another structure, which it put about 150 meV per formula unit lower, so that cell is probably only metastable. The brookite cell is partly rebuilt, since its framework has 4 bonds that the ideal phase lacks.", "r²SCAN+rVV10": -93.1, "PBEsol": -110.3, "LDA": -104.6, "HSE06": -133.5}], "agreement": {"margin": 1.5, "all methods": {"on_each_member's_sign": {"agree": 4, "disagree": 0}, "on_each_pair's_order": {"agree": 3, "disagree": 3}}, "PBEsol against r²SCAN+rVV10": {"on_each_member's_sign": {"agree": 4, "disagree": 0}, "on_each_pair's_order": {"agree": 5, "disagree": 1}, "mean_difference": -3.45, "mean_absolute_difference_as_percent_of_the_mean_size": 42.6, "mean_absolute_difference_in_changes_between_members_as_percent_of_their_mean_size": 78.6}, "LDA against r²SCAN+rVV10": {"on_each_member's_sign": {"agree": 4, "disagree": 0}, "on_each_pair's_order": {"agree": 5, "disagree": 1}, "mean_difference": -13.5, "mean_absolute_difference_as_percent_of_the_mean_size": 21.6, "mean_absolute_difference_in_changes_between_members_as_percent_of_their_mean_size": 6.9}, "HSE06 against r²SCAN+rVV10": {"on_each_member's_sign": {"agree": 4, "disagree": 0}, "on_each_pair's_order": {"agree": 4, "disagree": 2}, "mean_difference": -8.0, "mean_absolute_difference_as_percent_of_the_mean_size": 57.0, "mean_absolute_difference_in_changes_between_members_as_percent_of_their_mean_size": 105.8}}}, {"quantity": "the α-PbO₂-type phase's energy over the rutile one's, in meV per formula unit", "methods_and_checks": [{"for": ["n = 0"], "about": "DFT in VASP at 0 K, in small ordered cells, from structures that the learned potential PET-MAD proposed. Each functional has its own relaxations, but for HSE06, which is on the r²SCAN+rVV10 structures. Of the checks against measurements that bear on such cells, r²SCAN+rVV10 passed none and missed 1, as the members' records say. Every method here puts undoped anatase, brookite and α-PbO₂-type TiO₂ below rutile, though all three are measured to lie above it."}, {"for": ["n = 1 in 16 formula units, Ti₁₅SrO₃₁", "n = 1 in 12 formula units, Ti₁₁SrO₂₃", "n = 1 in 8 formula units, Ti₇SrO₁₅", "n = 2 in 8 formula units, Ti₆Sr₂O₁₄"], "about": "DFT in VASP at 0 K, in small ordered cells, from structures that the learned potential PET-MAD proposed. Each functional has its own relaxations, but for HSE06, which is on the r²SCAN+rVV10 structures. Of the checks against measurements that bear on such cells, r²SCAN+rVV10 passed none and missed 1, as the members' records say. A doped cell is one arrangement in one shape of cell, either of which can decide the sign of a change. Every method here puts undoped anatase, brookite and α-PbO₂-type TiO₂ below rutile, though all three are measured to lie above it."}], "members": [{"member": "n = 0", "r²SCAN+rVV10": -26.6, "PBEsol": -22.4, "LDA": -28.5, "HSE06": -6.2}, {"member": "n = 1 in 16 formula units, Ti₁₅SrO₃₁", "note": "The rutile cell is partly rebuilt, since its framework has 2 bonds that the ideal phase lacks. The α-PbO₂-type cell is partly rebuilt, since its framework has 4 bonds that the ideal phase lacks.", "r²SCAN+rVV10": -63.4, "PBEsol": -52.0, "LDA": -65.5, "HSE06": -40.9}, {"member": "n = 1 in 12 formula units, Ti₁₁SrO₂₃", "note": "The rutile cell is partly rebuilt, since its framework has 9 bonds that the ideal phase lacks. The rutile cell is at the edge of what counts as that phase, since in r²SCAN+rVV10, PBEsol and the LDA its bonds or its shape have changed by more than the search itself allowed. The α-PbO₂-type cell is partly rebuilt, since its framework has 7 bonds that the ideal phase lacks.", "r²SCAN+rVV10": -22.8, "PBEsol": -21.3, "LDA": -33.3, "HSE06": -11.7}, {"member": "n = 1 in 8 formula units, Ti₇SrO₁₅", "note": "From some starts the learned potential relaxed the rutile cell into another structure, which it put about 14 meV per formula unit lower, so that cell is probably only metastable. The α-PbO₂-type cell ends in another form in r²SCAN+rVV10 than in PBEsol and the LDA, so their values are for different structures, in which some distances differ by about 0.5 Å or more, even at one volume. The α-PbO₂-type cell is partly rebuilt, since in r²SCAN+rVV10 its framework has 7 bonds that the ideal phase lacks. The α-PbO₂-type cell is partly rebuilt, since in PBEsol and the LDA its framework has 6 bonds that the ideal phase lacks. The α-PbO₂-type cell is at the edge of what counts as that phase, since in r²SCAN+rVV10, PBEsol and the LDA its bonds or its shape have changed by more than the search itself allowed.", "r²SCAN+rVV10": -145.0, "PBEsol": -85.5, "LDA": -141.5, "HSE06": -54.8}, {"member": "n = 2 in 8 formula units, Ti₆Sr₂O₁₄", "note": "As the cell repeats, its added Sr atoms form endless sheets of sites under 4.7 Å apart. From some starts the learned potential relaxed the rutile cell into another structure, which it put about 178 meV per formula unit lower, so that cell is probably only metastable. The rutile cell is partly rebuilt, since its framework has 6 bonds that the ideal phase lacks. The rutile cell is at the edge of what counts as that phase, since in r²SCAN+rVV10 and the LDA its bonds or its shape have changed by more than the search itself allowed. The functionals end in different forms of the rutile cell, whose framework's bonds number 45 in r²SCAN+rVV10, 43 in PBEsol and 46 in the LDA. From some starts the learned potential relaxed the α-PbO₂-type cell into another structure, which it put about 261 meV per formula unit lower, so that cell is probably only metastable. The α-PbO₂-type cell is partly rebuilt, since its framework has 4 bonds that the ideal phase lacks.", "r²SCAN+rVV10": 55.5, "PBEsol": 64.2, "LDA": 55.7, "HSE06": 74.6}], "agreement": {"margin": 1.5, "all methods": {"on_each_member's_sign": {"agree": 5, "disagree": 0}, "on_each_pair's_order": {"agree": 9, "disagree": 1}}, "PBEsol against r²SCAN+rVV10": {"on_each_member's_sign": {"agree": 5, "disagree": 0}, "on_each_pair's_order": {"agree": 9, "disagree": 0, "too_close_to_tell": 1}, "mean_difference": 17.1, "mean_absolute_difference_as_percent_of_the_mean_size": 27.2, "mean_absolute_difference_in_changes_between_members_as_percent_of_their_mean_size": 27.9}, "LDA against r²SCAN+rVV10": {"on_each_member's_sign": {"agree": 5, "disagree": 0}, "on_each_pair's_order": {"agree": 9, "disagree": 1}, "mean_difference": -2.16, "mean_absolute_difference_as_percent_of_the_mean_size": 5.8, "mean_absolute_difference_in_changes_between_members_as_percent_of_their_mean_size": 6.9}, "HSE06 against r²SCAN+rVV10": {"on_each_member's_sign": {"agree": 5, "disagree": 0}, "on_each_pair's_order": {"agree": 9, "disagree": 1}, "mean_difference": 32.7, "mean_absolute_difference_as_percent_of_the_mean_size": 52.1, "mean_absolute_difference_in_changes_between_members_as_percent_of_their_mean_size": 36.6}}}]}